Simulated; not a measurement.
{"formula": "RuGa6", "space_group": "Cmcm", "property": "Mössbauer parameters", "of": {"nucleus": "99Ru"}, "method": {"name": "r²SCAN", "program": "dft", "known_error": "In our tests its isomer shifts missed 11 measured ones by 0.06 mm/s on average, of a range of 1.9."}, "notes": ["The parameters are for atoms at rest. Velocities are for the γ ray of 89.4 keV. The coupling is eQVzz, for the excited level's tabulated quadrupole moment Q of +231 mb (Stone, IAEA, INDC(NDS)-0833, 2021).", "The isomer shift is against Ru metal, from the density at the nucleus by a straight line that is fitted to the measured shifts of 11 sites. Four of those are complex ions, which we calculated in salts of our own choice. We haven't compared this nucleus's calculated couplings with measured ones."], "caution": "Some of these results are doubtful; see the notes after them.", "values": {"sites": {"Ru": {"isomer_shift_mm_per_s": -0.54, "quadrupole_coupling_mm_per_s": -0.16, "Vzz_1e21_V_per_m2": -2.09, "asymmetry": 0.39, "Vzz_axis": "along b"}}}, "structure": {"cell": {"a": 7.308, "b": 6.609, "c": 9.33}, "sites": [["Ru", "4c", 0, 0.035, 0.25], ["Ga", "8e", 0.183, 0, 0], ["Ga", "8f", 0, 0.3651, 0.1044], ["Ga", "8g", 0.1797, 0.7033, 0.25]], "relaxed_in": "r²SCAN", "starting_structure": "a calculated one from the Alexandria database"}, "ground_state": {"method": "r²SCAN", "program": "dft", "energy_above_hull_meV_per_atom": 119, "magnetic_order": "none"}, "notes_on_the_results": {"notes": ["At Ru, a coarser mesh of k-points changes the quadrupole coupling by 0.01 mm/s.", "By Löwdin's projections, Ru's d orbitals hold 7.55 electrons, and dxy + dx²−y² − (dxz + dyz)/2 − dz² is 0.00, with z along the axis of Vzz. These counts move charge from anions to cations, so they compare only between sites with like neighbours, and to about 0.03 electron. A positive imbalance makes Vzz more positive, but uneven p orbitals, which aren't counted, often outweigh it."]}, "run_times": {"this_property": ["r²SCAN single point with electric field gradients, 2 runs (14 atoms): 13 s (400 k-points) and 22 s (980 k-points) on 16 vCPUs (Intel Xeon).", "r²SCAN single point (14 atoms, 400 k-points): 10 s on 16 vCPUs (AMD EPYC).", "Together these used 12 vCPU-minutes."]}}